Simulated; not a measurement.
{"formula": "Na2Cu2TiTe4", "space_group": "C2/m", "property": "band gap", "method": {"name": "HSE06, without phonons or spin–orbit coupling", "program": "dft", "known_error": "In our tests HSE06 left no gap in two magnets that are measured to have one of about 1 eV or more."}, "notes": ["The calculation keeps the crystal's symmetry, so it could miss a gap that needs orbitals or charges to order, or atoms to pair."], "caution": "The crystal's structure or ground state is in some doubt; see the notes after the results.", "structure": {"cell": {"a": 15.122, "b": 4.008, "c": 7.825, "beta": 113.08}, "sites": [["Na", "4i", 0.1324, 0, 0.5718], ["Cu", "4i", 0.3087, 0, 0.0114], ["Ti", "2a", 0, 0, 0], ["Te", "4i", 0.2009, 0, 0.2072], ["Te", "4i", 0.488, 0, 0.2421]], "relaxed_in": "r²SCAN+rVV10", "starting_structure": "a calculated one from the Alexandria database"}, "values": {"band_gap_eV": 0.0, "sizes_of_the_largest_moments_within_atomic_spheres_μB": {"Ti": 0.28}}, "ground_state": {"method": "r²SCAN+rVV10", "program": "dft", "energy_above_hull_meV_per_atom": 23, "band_gap_eV": 0.0, "band_gap_with_spin_orbit_eV": 0.0, "magnetic_order": "antiferromagnetic", "kind_of_order_is_decided_in_this_method": false}, "notes_on_the_results": {"notes": ["The valence and conduction bands overlap, by at least 0.15 eV.", "The remaining notes are on the crystal's structure and ground state.", "The magnetic order is undecided, since the lowest states are too close to rank with confidence. DFT often gives a metal weak moments that the real one lacks, so this one's may not be real.", "The ground state's bands, in r²SCAN+rVV10, touch or overlap only slightly, and that functional can close a real gap."]}, "run_times": {"this_property": ["HSE06 single point with band energies, 2 runs (18 atoms, 40 k-points, bands at 10 k-points, spin-polarised): 99 s to 1.9 min each on 32 vCPUs.", "PBEsol+U single point, 6 runs (18 atoms, 6 k-points, spin-polarised): 7 to 12 s each on 4 vCPUs, summing to 57 s.", "PBEsol+U search for the lowest filling of the orbitals (18 atoms, 6 k-points, spin-polarised, light settings): 3.8 min on 4 vCPUs (AMD EPYC).", "Together these used 2.2 vCPU-hours."]}}